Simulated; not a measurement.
{"formula": "Cs2ThF6", "space_group": "Immm", "property": "relaxed structure and formation energy", "method": {"name": "r²SCAN", "program": "our DFT code", "known_error": "On oxides and halides in our tests, it missed measured formation enthalpies by 0.07 eV per atom and volumes by 1% on average. Its competing phases and elements may have used any of our builds. Put on one zero, their energies agreed within 0.13 meV per atom in nine of ten, but about one magnetic run in fifty ended in another state."}, "notes": ["A learned potential took the relaxation's first steps, and DFT finished it. No distortion of lower symmetry was looked for, except any that an order of spins or orbitals brings, so the crystal may be unstable against one.", "The values with spin–orbit coupling rest on a further run, with no atom moved. All the others leave it out. In our tests on ThN and ThTe, the coupling raised the formation energy by 0.01 eV per atom in our DFT code, but by 0.06 and 0.03 in VASP.", "The hull is built from a list of measured and predicted phases of these elements, in the same method. Most of those were relaxed by a learned potential and then loosely by DFT, which in a few left the potential's cell as it was.", "In our tests the cohesive energies of Th to Cm missed by up to 1 eV per atom.", "A label such as F1 counts that element's sites, in the structure's order.", "The formation energy is relative to bcc Cs, fcc Th and F₂ molecules.", "Thorium has no stable isotope, so this crystal is radioactive.", "The gap of a halide in r²SCAN is typically 25 to 35% too narrow, by our tests.", "With spin–orbit coupling a gap in r²SCAN is usually too narrow, so it needn't be nearer the real one than the gap without."], "structure": {"cell": {"a": 4.213, "b": 6.904, "c": 13.475}, "sites": [["Cs", "4i", 0, 0, 0.3332], ["Th", "2a", 0, 0, 0], ["F", "4h", 0, 0.3194, 0.5], ["F", "8l", 0, 0.2028, 0.1324]], "relaxed_in": "r²SCAN", "before_relaxation": {"source": "a calculated one, made by putting other elements into a structure from the Materials Project or the Crystallography Open Database and relaxing it with the learned potential PET-OMat", "space_group": "Immm", "cell": {"a": 4.268, "b": 6.913, "c": 13.746}, "sites": [["Cs", "4i", 0, 0, 0.3326], ["Th", "2a", 0, 0, 0], ["F", "4h", 0, 0.3194, 0.5], ["F", "8l", 0, 0.2038, 0.1303]]}}, "values": {"formation_energy_eV_per_atom": -3.848, "energy_above_hull_meV_per_atom": 18, "cohesive_energy_eV_per_atom": 5.25, "band_gap_eV": 7.28, "gap_is_direct": false, "least_direct_gap_eV": 7.36, "density_g_per_cm3": 5.18, "volume_Å3_per_atom": 21.77, "magnetic_order": "none", "formation_energy_with_spin_orbit_eV_per_atom": -3.848, "band_gap_with_spin_orbit_eV": 7.16, "least_direct_gap_with_spin_orbit_eV": 7.26, "dimensions_of_bonding": 3, "is_polar": false, "nearest_neighbours_Å": {"Th–F": 2.27, "Cs–F": 2.98}, "neighbours": {"Cs": "8 F (4 at 2.98, 2 at 3.05 and 2 at 3.15 Å)", "Th": "8 F (4 at 2.27 and 4 at 2.45 Å) [ThF₈ cube]", "F1": "2 Th at 2.45 Å (119° apart) and 2 Cs at 3.15 Å", "F2": "1 Th at 2.27 Å and 3 Cs (2 at 2.98 and 1 at 3.05 Å)"}, "lowest_mixture_of_other_formulas": [{"formula": "Cs7Th6F31", "space_group": "R3", "share_of_atoms": 0.638, "formation_energy_eV_per_atom": -4.05, "structure_is_by_analogy": true}, {"formula": "Cs5ThF9", "space_group": "Cmc2_1", "share_of_atoms": 0.362, "formation_energy_eV_per_atom": -3.476, "structure_is_by_analogy": true}], "energy_above_that_mixture_meV_per_atom": -6}, "notes_on_the_results": {"notes": ["Through its 8 F, Th shares edges with 2 Th. That count leaves out Cs.", "The crystal lies 18 meV per atom above another structure of this formula, one built by analogy with a form of Rb₂ThF₆, in space group P-62m. That structure has a formation energy of −3.866 eV per atom and 19.4 Å³ per atom, and is listed with 9 atoms in its primitive cell. On its own mesh of k-points, that structure's gap is 7.0 eV in r²SCAN.", "The relaxed crystal is itself among the listed phases, one from Alexandria.", "No moments survive from a start with parallel spins.", "The band gap is indirect, from the zone-boundary point k = (0.5, 0, 0.5) to Γ. The least direct gap lies at a point near k = (0.51, 0.02, 0.02). Here k is in the reciprocal axes of the conventional cell."]}, "run_times": {"relaxation_and_ground_state": ["The learned potential PET-MAD, first guess at the structure, which DFT may not use (9 atoms): 12 s on 4 vCPUs (AMD EPYC).", "Our DFT code, r²SCAN single point, 3 runs (9 atoms): from 5 s (45 k-points) to 10 s (48 k-points, spin-polarised) on 4 vCPUs (AMD EPYC), summing to 24 s.", "Our DFT code, r²SCAN relaxation (9 atoms, 48 k-points, 5 steps): 12 s on 4 vCPUs (AMD EPYC).", "Our DFT code, r²SCAN single point with band energies, 3 runs (9 atoms, 48 k-points): from 9 s (bands at 22 k-points) to 14 s (bands at 78 k-points) on 4 vCPUs (AMD EPYC), summing to 33 s.", "Our DFT code, r²SCAN+SOC single point with band energies (9 atoms, 45 k-points, bands at 10 k-points): 11 s on 4 vCPUs (AMD EPYC).", "Our DFT code, r²SCAN+SOC single point with band energies (9 atoms, 45 k-points, with a search for the band edges over many further k-points): 8 s on 16 vCPUs (AMD EPYC).", "Together these used 8.3 vCPU-minutes."]}}